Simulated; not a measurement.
{"formula": "BS", "space_group": "P-3m1", "property": "spin–orbit splittings at the band edges", "method": {"name": "r²SCAN with spin–orbit coupling", "program": "dft", "known_error": "In our tests on 11 semiconductors with no atom heavier than tellurium, r²SCAN's split-off energies were typically 5% under the measured ones (in Carrier and Wei, arXiv:cond-mat/0403409), while its gaps are usually too narrow, and its spin splittings have had only one test against measurement (Sakano et al., arXiv:1205.3005)."}, "notes": ["The bands, and so the gap, were made self-consistent with spin–orbit coupling, with no atom moved.", "The crystal has an inversion, which with time reversal keeps every level twofold, so no band's spins are split.", "Coordinates of k are in the reciprocal axes of the conventional cell.", "The remaining notes are on the crystal's structure and ground state.", "The gap in r²SCAN+rVV10 is typically 20 to 30% too narrow, by our tests."], "structure": {"cell": {"a": 3.051, "c": 6.908}, "sites": [["B", "2c", 0, 0, 0.1229], ["S", "2d", "1/3", "2/3", 0.2437]], "relaxed_in": "r²SCAN+rVV10", "starting_structure": "a calculated one from the Alexandria database"}, "values": {"r²SCAN_gap_without_the_coupling_eV": 2.33, "r²SCAN_gap_with_the_coupling_eV": 2.33, "valence_top_at": "A", "conduction_bottom_at": "near k = (0.33, 0, 0.13)", "valence_spin_splitting_meV": 0, "valence_spin_splitting_coefficient_α_eV_Å": 0, "conduction_spin_splitting_meV": 0, "conduction_spin_splitting_coefficient_α_eV_Å": 0}, "measured": ["Measured on BS (rhombohedral (r-BS), R-3m): optical gap 3.1 eV (powder, absorption onset at 400 nm, p-type, UV-vis absorption)."], "ground_state": {"method": "r²SCAN+rVV10", "program": "dft", "energy_above_hull_meV_per_atom": 0, "magnetic_order": "none"}, "notes_on_the_results": {"notes": ["Without the coupling, neither edge is a threefold level that lies clear of the other bands, so no split-off energy is given."]}, "run_times": {"this_property": ["r²SCAN single point, 2 runs (4 atoms): 4 s (243 k-points) and 5 s (864 k-points) on 4 vCPUs (AMD EPYC).", "r²SCAN single point with band energies, 2 runs (4 atoms, 243 k-points): 4 s (bands at 26 k-points) and 5 s (bands at 140 k-points) on 4 vCPUs (AMD EPYC).", "r²SCAN+SOC single point with band energies (4 atoms, 243 k-points, with a search for the band edges over many further k-points): 6 s on 4 vCPUs (AMD EPYC).", "Together these used 96 vCPU-seconds."]}}